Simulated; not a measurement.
{"formula": "CsK2RuCl8", "space_group": "P2/m", "property": "plasma frequency and Fermi velocity", "method": {"name": "r²SCAN+rVV10", "program": "The DFT code and BoltzTraP2 26.3.1", "known_error": "In our tests on 28 metals, its plasma frequencies missed the measured ones by 13% in the median and were mostly too high, most of all in the magnets Fe and FeSn, at 1.7 and 2.6 times the measured."}, "notes": ["These are the figures of the magnetic order that is given, and can change much with that order.", "The remaining notes are on the crystal's structure and ground state.", "Without a U, r²SCAN+rVV10 can turn an insulating oxide or halide with moments into a metal.", "r²SCAN+rVV10 can give a metal moments that are too large, or that the real one lacks, and can choose the wrong order."], "caution": "Some of these results are doubtful; see the notes after them.", "values": {"plasma_frequency_eV": null, "rms_fermi_velocity_1e5_m_per_s": null, "resistivity_times_mean_free_path_1e-16_ohm_m2": null, "spin_polarisation_of_current_percent": null}, "structure": {"cell": {"a": 5.591, "b": 6.661, "c": 9.048, "beta": 107.14}, "sites": [["Cs", "1a", 0, 0, 0], ["K", "2n", 0.3475, 0.5, 0.6876], ["Ru", "1c", 0, 0, 0.5], ["Cl", "2m", 0.3501, 0, 0.7219], ["Cl", "2n", 0.2462, 0.5, 0.002], ["Cl", "4o", 0.1717, 0.2469, 0.3798]], "relaxed_in": "r²SCAN+rVV10", "starting_structure": "a calculated one from the Alexandria database"}, "ground_state": {"method": "r²SCAN+rVV10", "program": "dft", "energy_above_hull_meV_per_atom": 50, "magnetic_order": "ferrimagnetic", "kind_of_order_is_decided_in_this_method": false}, "notes_on_the_results": {"notes": ["The sums over the Fermi surface are at 300 K, without spin–orbit coupling. The plasma frequency is Drude's, unscreened. All electrons are taken to have one mean free path λ, which isn't calculated. Correlations that make electrons heavier are left out. The figures below failed a check, so they are only a guide, and aren't given as values.", "The plasma frequency is 3.59 eV along a, 0.06 along b and 0.05 normal to the ab plane, with a root mean square of 2.08. The root-mean-square velocity is 7.30 × 10⁵ m/s.", "The resistivity times λ is 38.1 × 10⁻¹⁶ Ω m² along a, 9400 along b and 15000 normal to the ab plane, with a harmonic mean of 114. A product of over 999 isn't given as a value, since it is only rough, and the k-mesh's noise can make it far too low.", "The mean plasma frequency is 1.50 eV for the majority spin and 1.43 eV for the minority spin, which add in squares. In these sums the two spins have 0.04 and 0.04 states per eV and atom, with root-mean-square velocities of 7.61 and 7.00 × 10⁵ m/s. With one relaxation time, the current's spin polarisation is 4%, in favour of the majority spin.", "These figures aren't settled: between the two densest k-meshes that were used, the lowest, the middle and the highest plasma frequency differ by 0.21, 0.40 and 0.39 eV, and their root mean square by 10%.", "These figures fail our check of the slopes at some points, where the interpolated ones are about 7% too steep.", "The remaining notes are on the crystal's structure and ground state.", "The ground state leaves out spin–orbit coupling, which is strong on Ru, and can change or remove the moments, and with them the order and any gap."]}, "run_times": {"this_property": ["r²SCAN+rVV10 single point with band energies, 55 runs (24 atoms, 168 k-points, spin-polarised): from 66 s (bands at 294 k-points) to 8.2 min (bands at 427 k-points) on 16 vCPUs, summing to 3.8 h.", "BoltzTraP2, band interpolation and Boltzmann transport, 5 runs (24 atoms, 10 bands): from 3 s (44 irreducible k-points) to 15 s (1,789 irreducible k-points) on 4 vCPUs (Intel Xeon), summing to 35 s.", "BoltzTraP2, band interpolation and Boltzmann transport, 2 runs (24 atoms, 10 bands): 61 s (5,414 irreducible k-points) and 5.5 min (11,105 irreducible k-points) on 32 vCPUs (AMD EPYC).", "Together these used 65 vCPU-hours."]}}